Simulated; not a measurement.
{"property": "how strain changes a hop's barrier", "host": "bcc Ta", "formula": "Ta", "defect": "Ag on a site of Ta paired with a vacancy of Ta", "symbol": "Ag_Ta–v_Ta", "method": "Plane-wave PAW DFT in our DFT code, in a supercell of 128 sites with 4×4×4 k-points, Methfessel–Paxton smearing of 0.2 eV and the defect's own symmetry, at 0 K and without vibrations, dispersion or spin–orbit coupling. The starts are the lowest form and the highest saddle of the lowest path for long-range travel that a search with elastic bands had found in r²SCAN, without strain and with an older build. That path keeps the vacancy within 4.7 Å of the guest. PBEsol relaxed the atoms to 0.005 eV/Å without strain, and to 0.01 at each strain of the series. The saddle, to twice those forces, came from a minimum-mode search on 2×2×2 k-points that tested its curvature and order once but not its ends, and was mostly followed by relaxations across that mode and our own Newton steps along it. r²SCAN and RPBE each moved the atoms again, without strain. Each method has its own lattice and elastic constants, and its cutoff's middle is 390 eV in PBEsol, 450 eV in r²SCAN and 390 eV in RPBE. Each relaxed cell was searched for lower electronic states of that symmetry. A strained one starts from the unstrained structure and magnetic order, so another form may come lower under strain. Dipoles come from the stress less the perfect supercell's, averaged over the defect's own symmetry.", "known_error": "This kind missed its check against measurements. The main methods missed five measured migration volumes, all small and four of them in metals, by 93% of their mean size on average, and one in its sign. PBEsol came within 15% on average of ten activation volumes of diffusion in Cu, Ag, Au and Al, but those are mostly the vacancy's formation. Five interstitials' anisotropies at rest in bcc metals came within 4% on average, though four were measured only as one range. No compound or saddle's anisotropy was checked. The k-mesh suits the barrier and the migration volume, in which its error mostly cancels, but is coarse for each state's own relaxation volume and dipole. ", "definitions": "Strain and stress are positive in tension. The conventional cell's a lies along x and its b in the plane of x and y, and tensors are listed as xx, yy, zz, yz, xz and xy. The elastic dipole is minus the formation energy's slope in the strain, with the atoms' chemical potentials fixed. The relaxation volume is that energy's slope in the pressure, where 1 Å³ is 6.24 meV/GPa. It's the crystal's change of volume at a fixed number of sites. An atom's listed neighbours are only its nearest, and may leave out bonds that are over about a tenth longer. So these volumes and the series leave out the new site that a vacancy's atom may take elsewhere, which its formation volume and enthalpy would include. The barrier is the saddle's energy over the lowest form's, which needn't lie beside it, and leaves out the defect's formation. The migration dipole is the saddle's less the mean over the lowest form's orientations, and a positive migration volume means that pressure raises the barrier. Under biaxial strain the crystal is a film on the named plane with a free face, and under uniaxial stress a bar along the named direction with free sides, both by linear elasticity. Slopes are for the printed orientation under each equivalent plane or direction. The series takes at each sign the one that lowers the energy most, as if the defect could turn, and does so for the form and the saddle separately, so it gives the easiest copy of this hop, which needn't be enough for long-range travel. The barrier's slopes hold only while a strain splits the lowest form's orientations by less than kT.", "notes": [], "host_crystal": {"space_group": "Im-3m", "a_b_c_Å": {"PBEsol": [3.281, 3.281, 3.281], "r²SCAN": [3.304, 3.304, 3.304], "RPBE": [3.339, 3.339, 3.339]}, "volume_per_atom_Å3": {"PBEsol": 17.65, "r²SCAN": 18.04, "RPBE": 18.61}, "bulk_modulus_GPa": {"PBEsol": 206, "r²SCAN": 201, "RPBE": 186}, "elastic_constants_in_PBEsol_GPa": {"C11": 286, "C12": 166, "C44": 77}}, "lowest_form": {"structure_in_PBEsol": {"point_group_within_0.04_Å": "4mm", "in_words": "One Ag has 8 Ta at 2.86 to 2.88 Å, and lies on a site of Ta, which in the perfect crystal has 8 neighbours at a mean 2.84 Å. A site of Ta, which in the perfect crystal has 8 neighbours at a mean 2.84 Å, is empty, with 8 Ta at 2.69 to 2.72 Å from its middle.", "nearest_atoms_Å": ["Ag -1.67 0.00 0.00", "Ta 3.23 1.55 -1.55", "Ta 3.23 1.55 1.55", "Ta 3.23 -1.55 -1.55", "Ta 3.23 -1.55 1.55", "Ta 0.14 1.59 -1.59", "Ta 0.14 1.59 1.59", "Ta 0.14 -1.59 -1.59", "Ta 0.14 -1.59 1.59", "Ta -3.27 -1.67 -1.67", "Ta -3.27 -1.67 1.67", "Ta -3.27 1.67 -1.67", "Ta -3.27 1.67 1.67"]}, "Bader_charges_and_volumes_in_PBEsol": "Ag -1.06 e and 19.8 Å³", "elastic_dipole_eV": {"PBEsol": [-10.7, -12.0, -12.0, 0.0, 0.0, 0.0], "r²SCAN": [-10.9, -12.1, -12.1, 0.0, 0.0, 0.0], "RPBE": [-9.6, -10.6, -10.6, 0.0, 0.0, 0.0]}, "relaxation_volume_Å3": {"PBEsol": -9.0, "r²SCAN": -9.3, "RPBE": -8.8}}, "saddle": {"structure_in_PBEsol": {"point_group_within_0.04_Å": "-3m", "in_words": "One Ag lies between the sites, with 6 Ta at 2.80 Å. A site of Ta, which in the perfect crystal has 8 neighbours at a mean 2.84 Å, is empty, with 4 Ta at 2.69 to 2.70 Å and 3 Ta at 2.88 Å from its middle. A second has the same distances.", "nearest_atoms_Å": ["Ag 0.00 0.00 0.00", "Ta -2.36 -2.36 -0.76", "Ta 2.36 -0.76 -2.36", "Ta 2.36 2.36 0.76", "Ta 0.76 -2.36 2.36", "Ta -0.76 2.36 -2.36", "Ta -2.36 0.76 2.36", "Ta -2.38 -2.38 2.38", "Ta 2.38 2.38 -2.38", "Ta 2.56 -0.80 0.80", "Ta -2.56 0.80 -0.80", "Ta -0.80 2.56 0.80", "Ta 0.80 0.80 2.56", "Ta 0.80 -2.56 -0.80", "Ta -0.80 -0.80 -2.56"]}, "Bader_charges_and_volumes_in_PBEsol": "Ag -0.76 e and 20.7 Å³", "elastic_dipole_eV": {"PBEsol": [-9.5, -9.5, -9.5, 1.9, 1.9, -1.9], "r²SCAN": [-9.7, -9.7, -9.7, 1.7, 1.7, -1.7], "RPBE": [-8.2, -8.2, -8.2, 1.7, 1.7, -1.7]}, "relaxation_volume_Å3": {"PBEsol": -7.4, "r²SCAN": -7.7, "RPBE": -7.1}}, "hop": {"largest_moves_between_its_ends": "Ag by (1.6, 1.6, -1.6) Å", "barrier_eV": {"PBEsol": 1.02, "r²SCAN": 1.12, "RPBE": 0.91}, "migration_dipole_eV": {"PBEsol": [2.1, 2.1, 2.1, 1.9, 1.9, -1.9], "r²SCAN": [2.0, 2.0, 2.0, 1.7, 1.7, -1.7], "RPBE": [2.0, 2.0, 2.0, 1.7, 1.7, -1.7]}, "migration_volume_Å3": {"PBEsol": 1.6, "r²SCAN": 1.6, "RPBE": 1.7}, "slopes_of_the_barrier": {"meV_per_%_of_biaxial_strain": {"(1 1 0), (1 0 -1), (0 1 -1)": {"PBEsol": -59, "r²SCAN": -54, "RPBE": -55}, "(1 -1 0), (1 0 1), (0 1 1)": {"PBEsol": 19, "r²SCAN": 15, "RPBE": 15}}, "meV_per_%_of_strain_under_uniaxial_stress": {"[1 0 0], [0 1 0], [0 0 1]": {"PBEsol": -6, "r²SCAN": -5, "RPBE": -5}}}, "classical_rates_with_an_assumed_prefactor_of_1e13_per_s": {"at_400_°C": {"log10_of_hops_per_s": {"PBEsol": 5.4, "r²SCAN": 4.6, "RPBE": 6.2}, "factor_at_1_GPa_of_pressure": {"PBEsol": 0.84, "r²SCAN": 0.84, "RPBE": 0.83}, "range_of_the_methods_in_decades": 1.5}}}, "agreement_of_the_methods": "Each of the defect's volumes and slopes has 3 methods. Of the 5 that aren't close to zero, they agree on every sign, and their range is a median 8% of the largest size. With PBEsol in VASP at 600 eV, on the same lattice, elastic constants and k-points, the migration volume is 1.6 Å³ against 1.6, which differs by 0% of the host's volume per atom. Its dipole's components change by up to 0.0 eV and its principal values by 0.0, of at most 4.0.", "series_in_PBEsol": {"hydrostatic_pressure": {"volume_change_%": [-1.5, 0.0, 1.5], "pressure_GPa": [3.18, 0.0, -3.0], "lowest_form": {"mean_distance_from_Ag_to_its_8_nearest_Ta_Å": [2.851, 2.869, 2.888], "mean_distance_from_an_empty_site_of_Ta_to_its_neighbours_Å": [2.685, 2.704, 2.726]}, "saddle": {"mean_distance_from_Ag_to_its_6_nearest_Ta_Å": [2.785, 2.802, 2.822], "mean_distance_from_an_empty_site_of_Ta_to_its_neighbours_less_any_that_has_left_its_site_Å": [2.754, 2.774, 2.794]}, "barrier_eV": [1.051, 1.02, 0.989]}, "biaxial_strain_on_(1 1 0)_unless_another_is_named": {"strain_%": [-2.0, -1.0, 0.0, 1.0, 2.0], "stress_GPa": [-6.45, -3.11, 0.0, 2.81, 5.25], "volume_change_per_unit_strain": 0.96, "lowest_form": {"plane": ["(1 1 0)", "(1 1 0)", null, "(0 1 -1)", "(0 1 -1)"], "mean_distance_from_Ag_to_its_8_nearest_Ta_Å": [2.844, 2.857, 2.869, 2.881, 2.893], "mean_distance_from_an_empty_site_of_Ta_to_its_neighbours_Å": [2.674, 2.69, 2.704, 2.716, 2.727]}, "saddle": {"plane": ["(1 -1 0)", "(1 -1 0)", null, "(1 1 0)", "(1 1 0)"], "mean_distance_from_Ag_to_its_6_nearest_Ta_Å": [2.794, 2.799, 2.802, 2.822, 2.841], "mean_distance_from_an_empty_site_of_Ta_to_its_neighbours_less_any_that_has_left_its_site_Å": [2.756, 2.766, 2.774, 2.794, 2.811]}, "barrier_eV": [0.972, 1.002, 1.02, 0.957, 0.872]}, "uniaxial_stress_along_[1 0 0]_unless_another_is_named": {"strain_%": [-1.0, 0.0, 1.0], "stress_GPa": [-1.66, 0.0, 1.61], "volume_change_per_unit_strain": 0.26, "lowest_form": {"direction": ["[0 1 0]", null, "[1 0 0]"], "mean_distance_from_Ag_to_its_8_nearest_Ta_Å": [2.866, 2.869, 2.873], "mean_distance_from_an_empty_site_of_Ta_to_its_neighbours_Å": [2.7, 2.704, 2.707]}, "saddle": {"mean_distance_from_Ag_to_its_6_nearest_Ta_Å": [2.799, 2.802, 2.805], "mean_distance_from_an_empty_site_of_Ta_to_its_neighbours_less_any_that_has_left_its_site_Å": [2.771, 2.774, 2.778]}, "barrier_eV": [1.032, 1.02, 1.025]}}, "run_times": ["PBEsol relaxation and search for lower states of the perfect supercell, in our DFT code (128 atoms): 106 s on 32 vCPUs (AMD EPYC).", "PBEsol relaxation and search for lower states, in our DFT code (127 atoms): 1,027 s on 32 vCPUs (Intel Xeon).", "PBEsol relaxations and searches for lower states under strain of the perfect supercell, in our DFT code, 6 runs (128 atoms): 295 to 1,106 s each on 32 vCPUs (AMD EPYC, Intel Xeon).", "PBEsol relaxations and searches for lower states under strain, in our DFT code, 3 runs (127 atoms): 2,333 to 3,282 s each on 32 vCPUs (AMD EPYC, AMD EPYC 9755, Intel Xeon).", "PBEsol saddle search, in our DFT code (127 atoms): 707 s on 32 vCPUs (AMD EPYC).", "PBEsol saddle search and search for lower states, in our DFT code (127 atoms): 969 s on 32 vCPUs (Intel Xeon).", "PBEsol saddle searches and searches for lower states under strain, in our DFT code, 3 runs (127 atoms): 1,339 to 3,015 s each on 32 vCPUs (AMD EPYC, Intel Xeon).", "r²SCAN relaxation and search for lower states of the perfect supercell, in our DFT code (128 atoms): 153 s on 32 vCPUs (AMD EPYC).", "r²SCAN relaxation and search for lower states, in our DFT code (127 atoms): 936 s on 32 vCPUs (AMD EPYC).", "r²SCAN saddle search and search for lower states, in our DFT code (127 atoms): 1,040 s on 32 vCPUs (Intel Xeon).", "RPBE relaxation and search for lower states of the perfect supercell, in our DFT code (128 atoms): 99 s on 32 vCPUs (AMD EPYC).", "RPBE relaxation and search for lower states, in our DFT code (127 atoms): 1,067 s on 32 vCPUs (Intel Xeon).", "RPBE saddle search and search for lower states, in our DFT code (127 atoms): 723 s on 32 vCPUs (Intel Xeon)."]}